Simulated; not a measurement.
{"reaction": "Mo(NtBu)2I2 → Mo(NtBu)2I + I", "what": "Loss of I from bis(tert-butylimido)diiodomolybdenum as a radical, in the gas", "ligands": {"NtBu": "tert-butylimido"}, "about": "Each species is calculated as one uncharged molecule in vacuum, in its lowest form found, whatever its form in a real solid, liquid or vapour. Molecules are chosen to fill series, and some have never been made.", "series": ["Loss of X from Mo(NtBu)2X2 as a radical, in the gas"], "method": {"program": "The DFT code, in Gaussian basis sets, with all electrons and scalar relativity (X2C).", "structures": "Shapes, conformers and spins were searched with the learned potential OrbMol-v2. The lowest few of each spin were then relaxed in PBE0-D3(BJ), which also gave the harmonic vibrations. That used x2c-TZVPPall on C and H, and the energies' basis on other atoms.", "energies": "Single points on those structures, each with a search for lower electronic states, in x2c-TZVPPall (quadruple zeta from K on) with added diffuse functions, and with no counterpoise correction. Open shells are unrestricted, and so is a singlet where that lowers it. Each species has the spin that is lowest in ωB97M-V, which is the main method. ωB97M(2) is a double hybrid. Its second-order term can fail badly for a partly filled d shell, above all in the first row.", "thermal_terms": "An ideal gas at 1 bar, of rigid rotors with PBE0-D3(BJ)'s unscaled harmonic vibrations. The entropy of modes under about 100 cm⁻¹ is damped by Grimme's formula. Only one conformer counts, so entropies and free energies of floppy molecules are rough. All the methods share these terms, and the spin–orbit shift.", "charges_and_bond_orders": "Intrinsic charges and spin populations come from the DFT code's own form of intrinsic atomic orbitals, and bond orders are Wiberg–Mayer indices in similar orbitals.", "spin_orbit_coupling": "Its shift is that of self-consistent two-component PBE0, in a triple-zeta basis with spin–orbit core potentials on heavy atoms. A light degenerate radical has its first-order lowering instead, and a free F, Cl or Br atom has its hydride's shift plus that lowering (an atom's from the DFT code's built-in PBE atom)."}, "check_against_measurements": "On 30 measured transition metals' bond enthalpies (nearly all to F, Cl or methyl, and none of them to Zr or Hf), ωB97M-V is off by a mean of 18 kJ/mol (4.8%), and passes the marks that were set beforehand. Its changes between like molecules are 23% off, and 47 of the 49 clear ones have the right sign. The other methods' mean errors are PBE0-D3(BJ) 3.7%, r²SCAN-D4 6.2%, ωB97M(2) 5.3%, CCSD(T) 3.8% on 25. CCSD(T)'s leaves out 1 case with a free Cu atom or opposed spins, withheld by a rule made after this check showed that such values can be far off.", "check_of_the_search": "Of 139 random reactions that were searched again, with 2.5 times the effort and other random starts, 0 of 263 species and 2 of 32 saddles came out over 4 kJ/mol lower. The largest fall in a barrier was 41 kJ/mol (13%). The reaction enthalpies moved by a mean of 0.1 kJ/mol (0.04%). That leaves out 1 whose repeat hadn't ended.", "products_less_reactants": {"enthalpy_at_298_K_kJ_per_mol": {"ωB97M-V": 266.0, "PBE0-D3(BJ)": 289.0, "r²SCAN-D4": 292.3, "ωB97M(2)": 301.4}, "agreement": "The 4 values agree on its sign. They span 35 kJ/mol, or 13% of ωB97M-V's.", "its_parts_kJ_per_mol": {"ωB97M-V electronic energy": 299.6, "spin–orbit shift": -30.9, "PBE0-D3(BJ) zero-point energy": -3.7, "heating to 298 K": 1.0}, "PBE0-D3(BJ)_entropy_at_298_K_J_per_mol_K": 150, "ωB97M-V_Gibbs_energy_at_1_bar_kJ_per_mol": {"298 K": 221, "500 K": 189, "700 K": 158}, "D3(BJ)_dispersion's_part_of_PBE0's_value_kJ_per_mol": 18.5}, "the_broken_bond_in_PBE0-D3(BJ)": {"ligand": "I", "distances_Å": {"Mo–I": 2.642}, "bond_order": 0.81, "relaxed_force_constant_N_per_m": 165, "ligand's_intrinsic_charge_e": -0.33, "ligand's_Bader_charge_e": -0.45, "electronic_energy_to_part_the_unrelaxed_fragments_kJ_per_mol": 339, "their_relaxation_afterwards_kJ_per_mol": {"the rest": -17, "the ligand": 0}}, "ceilings_on_the_rate": {"method": "A rough ceiling, as no path was searched: the equilibrium constant, times the rate at which the two products would rejoin if every collision of hard spheres 5 Å across did so, and at most kT/h. A barrier to rejoining, a change of spin or the need to line up makes the real rate lower, perhaps by powers of ten. It's the forward rate alone, in the high-pressure limit, so a small molecule at a reactor's pressure can be far slower, and a surface far faster. The rates aren't checked against measurements, and an error of 10 kJ/mol changes one 8-fold at 300 °C. The methods share their entropies, whose error can be tenfold too, and isn't in the spread.", "200 °C": {"log10_of_the_rate_per_s": {"ωB97M-V": -11.8, "PBE0-D3(BJ)": -14.3, "r²SCAN-D4": -14.7, "ωB97M(2)": -15.7}, "spread_across_methods_in_powers_of_ten": 3.9, "in_ωB97M-V": {"set_by": "the products' parting", "ΔH_kJ_per_mol": 266, "log10_of_the_prefactor_of_exp(−ΔH/RT)_per_s": 17.5}}, "300 °C": {"log10_of_the_rate_per_s": {"ωB97M-V": -6.6, "PBE0-D3(BJ)": -8.7, "r²SCAN-D4": -9.0, "ωB97M(2)": -9.9}, "spread_across_methods_in_powers_of_ten": 3.2, "in_ωB97M-V": {"set_by": "the products' parting", "ΔH_kJ_per_mol": 265, "log10_of_the_prefactor_of_exp(−ΔH/RT)_per_s": 17.5}}, "400 °C": {"log10_of_the_rate_per_s": {"ωB97M-V": -3.0, "PBE0-D3(BJ)": -4.8, "r²SCAN-D4": -5.1, "ωB97M(2)": -5.8}, "spread_across_methods_in_powers_of_ten": 2.7, "in_ωB97M-V": {"set_by": "the products' parting", "ΔH_kJ_per_mol": 265, "log10_of_the_prefactor_of_exp(−ΔH/RT)_per_s": 17.5}}}, "species": [{"species": "Mo(NtBu)2I2", "name": "bis(tert-butylimido)diiodomolybdenum", "formula": "C8H18I2MoN2", "spin": "singlet", "starts_relaxed": {"by the learned potential": 32, "by DFT, until clearly higher": 2}, "in_PBE0-D3(BJ)": {"bonds_to_the_centre": [{"ligand": "NtBu", "count": 2, "distances_Å": {"Mo–N": 1.711}, "bond_order": 1.95, "relaxed_force_constant_N_per_m": 674, "ligand's_intrinsic_charge_e": -0.21}, {"ligand": "I", "count": 2, "distances_Å": {"Mo–I": 2.642}, "bond_order": 0.81, "relaxed_force_constant_N_per_m": 165, "ligand's_intrinsic_charge_e": -0.33}], "angles_degrees": {"I–Mo–I": [121], "I–Mo–N": [106], "N–Mo–N": [111]}, "centre's_charge_e": {"intrinsic": 1.08, "Bader": 1.93}, "dipole_moment_D": 4.69, "highest_filled_level_eV": -6.98, "orbital_gap_eV": 4.4, "zero_point_energy_kJ_per_mol": 669.8, "entropy_at_298_K_J_per_mol_K": 596, "strongest_harmonic_infrared_bands_[cm⁻¹,km/mol]": [[1244, 105], [1265, 217], [1318, 133], [3056, 111], [3140, 101]], "atoms_Å": "Mo 0.000 0.000 0.000; C 3.725 -0.626 -1.401; C 3.025 0.452 -0.575; C 3.689 0.593 0.794; C 3.028 1.781 -1.324; N 1.670 0.022 -0.371; H 3.229 -0.751 -2.363; H 3.704 -1.581 -0.875; H 4.766 -0.345 -1.577; H 3.183 1.351 1.392; H 4.734 0.882 0.671; H 3.649 -0.353 1.335; H 2.503 1.683 -2.275; H 4.055 2.094 -1.523; H 2.539 2.558 -0.737; C -1.864 3.176 1.627; C -0.557 2.936 0.872; C 0.638 3.254 1.765; C -0.520 3.765 -0.410; N -0.525 1.547 0.506; H -1.906 2.556 2.523; H -1.939 4.225 1.922; H -2.718 2.929 0.996; H 0.634 2.616 2.649; H 0.596 4.296 2.087; H 1.574 3.097 1.229; H 0.404 3.586 -0.959; H -0.583 4.827 -0.166; H -1.359 3.505 -1.056; I -0.274 -1.582 2.098; I -1.248 -0.501 -2.274"}}, {"species": "Mo(NtBu)2I", "name": "bis(tert-butylimido)iodomolybdenum", "formula": "C8H18IMoN2", "spin": "doublet", "⟨S²⟩_in_ωB97M-V": 0.764, "starts_relaxed": {"by the learned potential": 44, "by DFT, until clearly higher": 1}, "in_PBE0-D3(BJ)": {"bonds_to_the_centre": [{"ligand": "NtBu", "count": 2, "distances_Å": {"Mo–N": 1.724}, "bond_order": 1.96, "relaxed_force_constant_N_per_m": 668, "ligand's_intrinsic_charge_e": -0.29}, {"ligand": "I", "count": 1, "distances_Å": {"Mo–I": 2.66}, "bond_order": 0.75, "relaxed_force_constant_N_per_m": 151, "ligand's_intrinsic_charge_e": -0.43}], "angles_degrees": {"I–Mo–N": [118], "N–Mo–N": [112]}, "centre's_charge_e": {"intrinsic": 1.01, "Bader": 1.74}, "centre's_intrinsic_spin_population": 1.15, "dipole_moment_D": 3.82, "highest_filled_level_eV": -6.2, "orbital_gap_eV": 3.78, "zero_point_energy_kJ_per_mol": 666.1, "entropy_at_298_K_J_per_mol_K": 566, "strongest_harmonic_infrared_bands_[cm⁻¹,km/mol]": [[1262, 250], [1312, 115], [3053, 131], [3136, 113], [3142, 110]], "atoms_Å": "Mo 0.000 0.000 0.000; C 2.932 1.583 -2.326; C 1.413 1.695 -2.207; C 0.745 1.267 -3.511; C 1.014 3.125 -1.844; N 0.988 0.834 -1.141; H 3.222 0.557 -2.555; H 3.408 1.874 -1.389; H 3.297 2.233 -3.123; H -0.339 1.347 -3.430; H 1.079 1.901 -4.335; H 0.997 0.232 -3.746; H 1.474 3.420 -0.901; H -0.068 3.206 -1.740; H 1.343 3.814 -2.625; C -2.980 1.660 -1.478; C -2.883 0.163 -1.192; C -4.022 -0.274 -0.273; C -2.913 -0.634 -2.494; N -1.639 -0.100 -0.524; H -2.914 2.230 -0.550; H -2.172 1.978 -2.137; H -3.933 1.888 -1.960; H -3.940 -1.338 -0.046; H -3.987 0.280 0.666; H -4.987 -0.093 -0.750; H -2.091 -0.335 -3.145; H -3.856 -0.462 -3.018; H -2.820 -1.701 -2.290; I 0.447 0.439 2.585"}}, {"species": "I", "name": "iodine atom", "formula": "I", "smiles": "[I]", "spin": "doublet", "⟨S²⟩_in_ωB97M-V": 0.753}], "run_times": ["search over shapes, conformers and spins, with the learned potential OrbMol-v2, 2 runs (30 to 31 atoms): 351 to 397 s each on 4 vCPUs (AMD EPYC).", "PBE0-D3(BJ) relaxations and vibrations, in the DFT code, 2 runs (30 to 31 atoms): 606 to 803 s each on 16 vCPUs (AMD EPYC).", "single points in four functionals, with PBE0's charges and bond orders, in the DFT code, 2 runs (30 to 31 atoms): 247 to 299 s each on 16 vCPUs (AMD EPYC).", "PBE0-D3(BJ) relaxations and vibrations, in the DFT code (1 atoms): 6 s on 4 vCPUs (AMD EPYC).", "single points in four functionals, with PBE0's charges and bond orders, in the DFT code (1 atoms): 7 s on 4 vCPUs (AMD EPYC).", "PBE0 single points without and with spin–orbit coupling, in the DFT code, 2 runs (30 to 31 atoms): 40 to 187 s each on 16 vCPUs (AMD EPYC).", "PBE0 single points without and with spin–orbit coupling, in the DFT code (1 atoms): 4 s on 4 vCPUs (AMD EPYC).", "PBE0-D3(BJ) single points of the two unrelaxed fragments, in the DFT code (30 atoms): 22 s on 16 vCPUs (AMD EPYC)."]}